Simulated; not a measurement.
{"formula": "C16H12O2", "space_group": "P2_1", "property": "band gap under pressure", "method": {"name": "r²SCAN+rVV10, from cells of slightly less and more volume with the shape and atoms relaxed, at 0 K", "program": "dft", "known_error": "In our tests of r²SCAN on nine mostly stiff crystals without moments, the gap's dE/d ln V was on average 1.0 eV from the measured one and its dE/dP 7 meV per GPa, though a soft crystal's error per GPa can be many times that."}, "notes": ["Its molecules, chains or layers are only weakly bound to one another, so the modulus, and any slope per GPa, is rough.", "The remaining notes are on the crystal's structure and ground state.", "In a crystal of molecules, the gap in r²SCAN+rVV10 was typically 35 to 45% narrower than by G₀W₀ in our tests."], "caution": "Some of these results are doubtful; see the notes after them.", "values": {"gap_slope_with_pressure_meV_per_GPa": -83.9, "gap_slope_with_log_volume_eV": 1.05, "least_direct_gap_slope_with_log_volume_eV": 0.72, "hydrostatic_bulk_modulus_GPa": 12.5}, "structure": {"cell": {"a": 8.292, "b": 5.852, "c": 11.686, "beta": 97.12}, "sites": [["C", "2a", 0.0136, 0, 0.1998], ["C", "2a", 0.0149, 0.1434, 0.9071], ["C", "2a", 0.0821, 0.81, 0.1535], ["C", "2a", 0.1408, 0.3106, 0.5337], ["C", "2a", 0.1545, 0.5172, 0.8153], ["C", "2a", 0.1833, 0.1631, 0.9242], ["C", "2a", 0.252, 0.3519, 0.8764], ["C", "2a", 0.257, 0.693, 0.77], ["C", "2a", 0.2506, 0.2613, 0.4441], ["C", "2a", 0.2684, 0.4233, 0.3588], ["C", "2a", 0.3353, 0.0554, 0.4414], ["C", "2a", 0.366, 0.3804, 0.2731], ["C", "2a", 0.4248, 0.4089, 0.875], ["C", "2a", 0.4345, 0.6421, 0.8173], ["C", "2a", 0.4339, 0.012, 0.3557], ["C", "2a", 0.4497, 0.174, 0.2702], ["H", "2a", 0.0431, 0.4965, 0.059], ["H", "2a", 0.0134, 0.3051, 0.4954], ["H", "2a", 0.088, 0.1295, 0.2469], ["H", "2a", 0.1573, 0.1881, 0.6044], ["H", "2a", 0.1621, 0.4831, 0.5678], ["H", "2a", 0.213, 0.7924, 0.1629], ["H", "2a", 0.2038, 0.5846, 0.3597], ["H", "2a", 0.2589, 0.0355, 0.9724], ["H", "2a", 0.3256, 0.9286, 0.5082], ["H", "2a", 0.3797, 0.5081, 0.2077], ["H", "2a", 0.4652, 0.7629, 0.8888], ["H", "2a", 0.4994, 0.851, 0.3566], ["O", "2a", 0.211, 0.8479, 0.7054], ["O", "2a", 0.46, 0.7912, 0.0862]], "relaxed_in": "r²SCAN+rVV10", "starting_structure": "a measured one from the Crystallography Open Database"}, "ground_state": {"method": "r²SCAN+rVV10", "program": "dft", "energy_above_hull_meV_per_atom": 189, "band_gap_eV": 2.44, "magnetic_order": "none"}, "notes_on_the_results": {"notes": ["With 2% less and more volume (steps of 0.02 in ln V), and the shape and atoms relaxed, the pressure changes by +0.27 and −0.23 GPa, which is a bulk modulus of 12.5 GPa. Each 1% of volume changes a by 0.22%, b by 0.51% and c by 0.25%, and the angles too.", "The r²SCAN+rVV10 gap changes by −22 meV when squeezed and by +20 meV when stretched, so dE/d ln V is 1.05 eV and dE/dP is −83.9 meV per GPa.", "The least direct gap changes by −15 meV when squeezed and by +14 meV when stretched, so its dE/d ln V is 0.72 eV and its dE/dP is −57.6 meV per GPa.", "A slope of under 1 eV in the volume is within the method's error, so even its sign is unsure.", "The remaining notes are on the crystal's structure and ground state.", "Its volume ends 7% smaller than in the measured structure from which it began. The calculation leaves out thermal and zero-point expansion."]}, "run_times": {"this_property": ["r²SCAN+rVV10 relaxation in a fixed cell, 9 runs (60 atoms, 80 k-points): from 51 s (1 step) to 4.2 min (9 steps) on 16 vCPUs, summing to 18 min.", "r²SCAN+rVV10 single point with band energies, 3 runs (60 atoms, 18 k-points, bands at 35 k-points): 26 to 38 s each on 16 vCPUs (Intel Xeon), summing to 94 s.", "Together these used 5.1 vCPU-hours."]}}